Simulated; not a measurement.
{"formula": "Pd5Pt6Cu", "space_group": "Immm", "property": "optical response and colour of a metal", "method": {"name": "r²SCAN", "program": "dft", "known_error": "In our tests on 21 metals, its reflectance near 633 nm missed the measured one by 4 percentage points in the median, but by 19 to 28 in copper, TiN and AuAl₂, and in an earlier test by 38 in VN."}, "notes": ["The spectrum is that of independent particles, without local fields or spin–orbit coupling. The free electrons' damping isn't calculated, but taken as 0.1 eV. The transitions between bands are smeared by 0.1 eV, and their lifetimes, which would smooth peaks and dips, are left out.", "A reflectance is a flat surface's at normal incidence, and the colour is that of its mirror reflection in daylight. They and ε are means over polarisations. The film is free-standing and has that mean ε, and the sunlight is AM1.5G. The sphere is far smaller than the wavelength, and a value for a range is a mean over photon energy.", "The lowest plasmon is taken as the first energy at which ε₁ rises through zero with an ε₂ under 2, or under 5 if that zero is sharp."], "structure": {"cell": {"a": 3.889, "b": 7.85, "c": 11.647}, "sites": [["Pd", "2a", 0, 0, 0], ["Pd", "4i", 0, 0, 0.3379], ["Pd", "4j", 0.5, 0, 0.166], ["Pt", "4h", 0, 0.2459, 0.5], ["Pt", "8l", 0, 0.2522, 0.1653], ["Cu", "2d", 0.5, 0, 0.5]], "relaxed_in": "r²SCAN", "starting_structure": "a calculated one from the Alexandria database"}, "values": {"unscreened_plasma_energy_of_free_electrons_eV": 5.17, "least_unscreened_plasma_energy_over_polarisations_eV": 4.68, "polarisation_of_plasmon_and_onset": "along a", "lowest_plasmon_eV": null, "interband_onset_eV": null, "reflectance_percent": {"450 nm": 69, "550 nm": 74, "633 nm": 77, "650 nm": 77}, "permittivity_at_633_nm": {"ε1": -22, "ε2": 21}, "interband_ε2": {"0.5 eV": 163, "0.75 eV": 79, "1 eV": 51, "1.25 eV": 38, "1.5 eV": 30, "2 eV": 19, "3 eV": 11, "5 eV": 4.3}, "plasmonic_quality_−ε1/ε2_at_633_nm": 1.1, "colour_CIELAB": {"L*": 89, "a*": 0, "b*": 4, "C*": 4}, "sunlight_absorbed_by_an_opaque_piece_percent": 22, "daylight_through_a_10_nm_film_percent": 20, "width_of_hyperbolic_range_eV": 0.0, "absorption_of_a_small_sphere_in_water_um2_per_um3": {"400 to 700 nm": 12, "700 to 1350 nm": 2.2}, "mean_interband_ε2_from_800_to_2500_nm": 63}, "ground_state": {"method": "r²SCAN", "program": "dft", "energy_above_hull_meV_per_atom": 13, "magnetic_order": "none"}, "notes_on_the_results": {"notes": ["The free electrons' plasma energy is 5.17 eV (5.6 along a, 4.7 along b and 5.2 along c). The plasmon is given for light polarised along a, where the crystal conducts best. That polarisation's ε₁ first rises through zero at 7.62 eV, but with an ε₂ of 2.9 that is too damped to count as a plasmon. With such a loss a zero counts only if its width is under a fifth of its energy, and this one's width is 6.84 eV. That polarisation has no plasmon up to 24 eV.", "For light polarised along a, the ε₂ of the transitions between bands is already over 1 at 0.3 eV, the lowest energy that is looked at, so no onset is given.", "At 633 nm, depending on the polarisation, it reflects 78% along a, 76% along b and 78% along c, a contrast of 2 points.", "The absorption of a small sphere of it in water has no strong, clear peak between 0.5 and 5 eV, but rises to 121 μm² per μm³ by 5 eV. The sphere's plasmon needs ε₁ near −3.5 and a small ε₂.", "From 7.19 eV to 7.66 eV, ε₁ is negative for one polarisation and positive for another. But to count as hyperbolic it has to be larger in size than ε₂ in both, and no such range is 0.05 eV wide. Within that stretch it comes nearest at 7.44 eV, where ε is −0.16 + 3.0i along a, 0.21 + 2.9i along b and −0.23 + 3.0i along c."]}, "run_times": {"this_property": ["r²SCAN single point with independent-particle optics (12 atoms, 324 k-points, 162-point k-mesh for the optics, 221 bands, k·p interpolation between the k-points): 5.6 min on 4 vCPUs (Intel Xeon)."]}}